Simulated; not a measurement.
{"formula": "Li3CrO4", "space_group": "P2_12_12_1", "property": "electronic permittivity and Born charges", "method": {"name": "HSE06 perturbation theory, with the ions held, on the structure from r²SCAN+U (U = 1 eV on Cr), in its magnetic order", "program": "dft", "known_error": "In our tests of HSE06 on 15 magnetic insulators, beside four in which it gave no value or didn't finish, the electronic permittivity was typically 6% from the measured one, and no crystal's mean error was much over 10%, except in two compounds of Eu, whose values were 20 and 51% too high."}, "notes": ["The indices and the reflectance, at normal incidence, hold well below the gap and above the vibrations, and the polarisability is by Clausius and Mossotti's relation. A single permittivity is a mean over directions, and the single index and the reflectance follow from the mean electronic permittivity. The principal indices are listed lowest first, and the birefringence is their spread.", "Tensors have x along a and y in the plane of a and b, and a Born tensor is that of the atom at its site's listed position, with a row for each direction of the field. An element's sites are numbered in the structure's order.", "The structure's stability wasn't tested in HSE06.", "The remaining notes are on the crystal's structure and ground state.", "r²SCAN+U can choose the wrong magnetic order, or give one to a crystal that really has none.", "With a U, an order of the d orbitals can distort a crystal far more than it really does."], "caution": "Some of these results are doubtful; see the notes after them.", "structure": {"cell": {"a": 5.026, "b": 6.281, "c": 10.775}, "sites": [["Li", "4a", 0.1872, 0.2465, 0.4156], ["Li", "4a", 0.1926, 0.754, 0.4168], ["Li", "4a", 0.1973, 0.0034, 0.172], ["Cr", "4a", 0.1847, 0.4974, 0.6637], ["O", "4a", 0.1548, 0.9981, 0.8375], ["O", "4a", 0.1993, 0.2818, 0.0896], ["O", "4a", 0.2043, 0.4972, 0.3122], ["O", "4a", 0.2146, 0.7256, 0.0879]], "relaxed_in": "r²SCAN+U (U = 1 eV on Cr)", "starting_structure": "a calculated one from the Materials Cloud three-dimensional crystals database, as copied in the data set Massive Atomic Diversity"}, "values": {"electronic_permittivity": 3.06, "refractive_index": 1.75, "principal_refractive_indices": [1.724, 1.762, 1.766], "birefringence": 0.042, "reflectance_below_the_gap": 0.074, "electronic_polarisability_Å3_per_formula_unit": 8.28, "electronic_permittivity_tensor": [[3.12, 0, 0], [0, 3.1, 0], [0, 0, 2.97]], "born_charges_e": [{"site": "Li1", "mean": 1.13, "tensor": [[1.17, -0.17, -0.21], [0.18, 0.95, 0.19], [0.11, -0.2, 1.25]]}, {"site": "Li2", "mean": 1.14, "tensor": [[1.12, 0.17, -0.19], [-0.17, 1.01, -0.2], [0.13, 0.2, 1.3]]}, {"site": "Li3", "mean": 1.13, "tensor": [[1.19, -0.02, 0.24], [0, 1.4, 0.02], [-0.1, 0, 0.81]]}, {"site": "Cr", "mean": 3.34, "tensor": [[3.41, -0.41, -0.1], [-0.46, 3.48, -0.3], [-0.02, -0.27, 3.13]]}, {"site": "O1", "mean": -1.66, "tensor": [[-2.96, -0.07, -0.01], [-0.17, -1.07, -0.08], [0, -0.07, -0.95]]}, {"site": "O2", "mean": -1.72, "tensor": [[-1.29, -0.37, -0.31], [-0.45, -2.32, -0.89], [-0.22, -0.65, -1.55]]}, {"site": "O3", "mean": -1.65, "tensor": [[-1.34, 0.1, 0.55], [0.14, -1.1, -0.12], [0.53, -0.05, -2.5]]}, {"site": "O4", "mean": -1.71, "tensor": [[-1.3, 0.61, -0.34], [0.65, -2.35, 0.75], [-0.18, 0.48, -1.49]]}]}, "ground_state": {"method": "r²SCAN+U", "program": "dft", "energy_above_hull_meV_per_atom": 6, "magnetic_order": "ferromagnetic"}, "notes_on_the_results": {"notes": ["Where the gap without exact exchange is narrow or closed, as it is here, HSE06's electronic permittivity can be far off.", "The remaining notes are on the crystal's structure and ground state.", "The crystal's relaxation began in space group Pnma with 32 atoms in the primitive cell, and didn't keep that symmetry.", "The crystal lies 6 meV per atom above another structure of this formula, one from the Materials Project in space group Pmn2_1.", "In our tests on oxides of tetravalent or pentavalent Cr, so narrow a gap in r²SCAN with a U was typically a quarter of HSE06's. So it may be several times too narrow, though the only one that we could set against measurement was too wide."]}, "run_times": {"this_property": ["HSE06 single point (32 atoms, 24 k-points, spin-polarised): 14 min on 16 vCPUs (AMD EPYC).", "HSE06 DFPT permittivity and Born charges with their ground state (32 atoms, 24 k-points, further k-points of its own for the field's response, spin-polarised): 6.1 min on 32 vCPUs (AMD EPYC).", "Together these used 7.1 vCPU-hours."]}}